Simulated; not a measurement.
{"formula": "CoSbS", "space_group": "P2_13", "property": "lattice thermal conductivity", "of": {"temperature_K": 600}, "method": {"name": "the phonons' Boltzmann equation with three-phonon, four-phonon and isotope scattering, and wave-like tunnelling between branches, on forces from r²SCAN", "program": "The DFT code, phono3py 4.13 and FourPhonon 1.3, with our own scripts for the force constants", "known_error": "In our test of r²SCAN near 300 K on 44 crystals that are bonded in three dimensions, it lay typically 13% above single crystals' measured values and 50% above polycrystals', and one in ten was off by a factor of 2."}, "notes": ["The crystal is taken as perfectly ordered, and any mixing of its elements on one kind of site, as in a solid solution, would usually lower the conductivity, and greatly if their masses differ widely.", "The conductivity is a mean over directions, for the perfect lattice as it is at 0 K, whether or not that survives to this temperature.", "The force constants were fitted to the forces in 90 randomly displaced supercells, with Born charges found by perturbation theory with r²SCAN.", "The strongest bonds set the cubic forces' share, which says little of a loosely held atom.", "The carriers' medians are weighted by the heat that each mode carries, and that of the free path needn't be the product of the other two. These medians follow whichever modes still carry the heat, so more scattering can raise them.", "Branches are counted from the lowest at each wavevector.", "The phonons' mesh has 729 wavevectors, and a listed mode's share of the heat is that of all its equivalent wavevectors together. The modes nearest Γ also stand for the longer waves that the mesh misses, so their shares, and those of the lowest frequencies, depend on the mesh.", "Tunnelling between branches is in the conductivity, and is left out of the shares of the heat and of the medians.", "Wavevectors q are in the reciprocal axes of the conventional cell.", "The values leave out spin–orbit coupling.", "The remaining notes are on the crystal's structure and ground state.", "A real form can lie above another if it is made at high pressure or temperature. DFT can also misrank two forms, as r²SCAN puts rutile above anatase, and hcp Co above bcc."], "caution": "The crystal's structure or ground state is in some doubt; see the notes after the results.", "values": {"conductivity_W_per_m_K": 6.8, "isotopically_pure_conductivity_W_per_m_K": 6.8, "conductivity_in_100_nm_grains_W_per_m_K": 4.6, "frequency_below_which_heat_is_carried_in_100_nm_grains_cm-1": {"50%": 85, "90%": 131}, "percent_of_heat_by_the_lowest_three_branches_in_100_nm_grains": 79, "lattice_thermal_diffusivity_mm2_per_s": 2.8, "isochoric_heat_capacity_MJ_per_m3_K": 2.44, "heat_carriers": {"median_free_path_nm": 36, "median_speed_km_per_s": 3.1, "median_lifetime_ps": 11, "percent_of_heat_capacity_that_carries_half_the_heat": 1.3}, "frequency_below_which_heat_is_carried_cm-1": {"50%": 77, "90%": 118}, "percent_of_heat_by_frequency_cm-1": {"0 to 40": 15, "40 to 60": 20, "60 to 80": 20, "80 to 100": 24, "100 to 120": 11, "120 to 140": 4, "140 to 160": 2, "over 160": 3}, "percent_of_heat_by_branch": {"1": 31, "2": 27, "3": 26, "4": 5, "5": 3, "6": 1, "7 to 36": 6}, "modes_that_carry_the_most_heat": [{"branch": 3, "at": "q = (1/9, 1/9, 0)", "equivalent_wavevectors": 12, "frequency_cm-1": 51, "speed_km_per_s": 5.5, "lifetime_ps": 27, "percent_of_heat": 6.5}, {"branch": 2, "at": "q = (1/9, 0, 0)", "equivalent_wavevectors": 6, "frequency_cm-1": 21, "speed_km_per_s": 3.3, "lifetime_ps": 74, "percent_of_heat": 3.9}, {"branch": 1, "at": "q = (1/9, 0, 0)", "equivalent_wavevectors": 6, "frequency_cm-1": 21, "speed_km_per_s": 3.3, "lifetime_ps": 75, "percent_of_heat": 3.9}, {"branch": 3, "at": "q = (2/9, 1/9, 1/9)", "equivalent_wavevectors": 24, "frequency_cm-1": 85, "speed_km_per_s": 4.7, "lifetime_ps": 12, "percent_of_heat": 3.1}, {"branch": 3, "at": "q = (1/9, 0, 0)", "equivalent_wavevectors": 6, "frequency_cm-1": 39, "speed_km_per_s": 6.0, "lifetime_ps": 18, "percent_of_heat": 3.1}, {"branch": 1, "at": "q = (1/9, 1/9, 0)", "equivalent_wavevectors": 12, "frequency_cm-1": 30, "speed_km_per_s": 3.3, "lifetime_ps": 27, "percent_of_heat": 2.4}, {"branch": 2, "at": "q = (1/9, 1/9, 0)", "equivalent_wavevectors": 12, "frequency_cm-1": 35, "speed_km_per_s": 3.8, "lifetime_ps": 17, "percent_of_heat": 1.9}, {"branch": 3, "at": "q = (2/9, 1/9, 0)", "equivalent_wavevectors": 12, "frequency_cm-1": 80, "speed_km_per_s": 4.9, "lifetime_ps": 12, "percent_of_heat": 1.9}], "heat_capacity_weighted_anharmonic_linewidth_percent_of_frequency": 0.91, "cubic_forces_at_classical_thermal_displacements_percent_of_harmonic": 18, "four_phonon_percent_of_heat_carrying_phonons_scattering": 5, "tunnelling_percent_of_conductivity": 2}, "structure": {"cell": {"a": 5.832}, "sites": [["Co", "4a", 0.017, 0.017, 0.017], ["Sb", "4a", 0.3734, 0.3734, 0.3734], ["S", "4a", 0.6216, 0.6216, 0.6216]], "relaxed_in": "r²SCAN", "starting_structure": "a calculated one from the Materials Project"}, "ground_state": {"method": "r²SCAN", "program": "dft", "energy_above_hull_meV_per_atom": 21, "magnetic_order": "none"}, "notes_on_the_results": {"notes": ["The conductivity would be 6% higher without four-phonon scattering, and 1% lower in the relaxation-time approximation.", "Our own correction for the longest sound waves, which phono3py's mesh samples poorly, gives 10% of the conductivity.", "The grains' walls are taken to scatter every phonon. The conductivity in grains includes 0.14 W/(m K) of tunnelling, which was calculated again with the walls' scattering added to the modes' widths.", "By the fitted force constants, the lowest optical mode at Γ is 119 cm⁻¹, with 87% of its kinetic energy on Sb; and the lowest mode of the waves that double the cell, at X, is 85 cm⁻¹, moving the atoms mostly across the wavevector, with 67% of its kinetic energy on Sb and 23% on Co. A mode can be low because its atoms are heavy, so these shares needn't show which atom is held most loosely.", "A separate calculation of its harmonic spectrum, by frozen waves, found no imaginary mode at its own wavevectors.", "The remaining notes are on the crystal's structure and ground state.", "The crystal lies 21 meV per atom above another structure of this formula, a measured one (COD 9004094) in space group Pbca.", "Without spin–orbit coupling, a narrow gap in r²SCAN of a compound of Sb, Te, Hg or Tl can be too wide as well as too narrow."]}, "run_times": {"this_property": ["Drawing of randomly displaced supercells: 2 s on 4 vCPUs (AMD EPYC).", "r²SCAN single point, 68 runs: from 6 s (48 atoms, 2×2×2 k-mesh) to 29 s (60 atoms, 16 k-points) on 16 vCPUs (AMD EPYC), summing to 18 min.", "r²SCAN single point, 26 runs: from 13 s (36 atoms, 2×2×2 k-mesh) to 44 s (60 atoms, 4 k-points) on 4 vCPUs, summing to 12 min.", "r²SCAN DFPT permittivity and Born charges with their ground state (12 atoms, 108 k-points, further k-points of its own for the field's response): 21 s on 16 vCPUs (AMD EPYC).", "phono3py and FourPhonon, phonon Boltzmann transport with three-phonon scattering and randomly sampled four-phonon processes, after a fit of force constants to given forces (12 atoms, 729 three-phonon q-points): 2.0 min on 16 vCPUs (AMD EPYC).", "Together these used 6.3 vCPU-hours."]}}